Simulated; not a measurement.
{"material": "amorphous SiO₂/largely crystalline HfO₂ with an oxide layer of 50% Al and 50% La", "family": "dipole layers between amorphous silica and largely crystalline hafnia", "design": {"dopant": "Al", "codopant": "La", "share": 50}, "added_cations_1e14_per_cm2": {"Al": 3.63, "La": 3.63}, "method": "Learned potentials made this structure. NEP89 quenched the two films, and PET-MAD relaxed them, and then, with every mass set to 25 u, melted the middle of the stack at 5000 K, held it at 3200 K for 4.5 ps, cooled it to 1400 K in 9 ps and then to 100 K, and relaxed it. r²SCAN at 500 eV (PAW, Γ point, dipole correction) then relaxed it for up to 12 steps, towards 0.12 eV/Å. Atoms tagged 0 stayed where the potentials put them, and those tagged 2 moved as one body. The undoped stacks' and crystalline oxides' values were calculated beforehand in the DFT code, with the same PAW files. A threshold shift is the vacuum step of a blank, which is the same stack with a layer of HfO₂, less this stack's.", "check_against_measurements": "This method missed its check: for six elements, differences between mean shifts were 0.32 V off, where 0.25 was allowed and predicting no change gives 0.44. That supports a large change's direction, and not its size. The other quantities are unchecked. Measured with Al alone, in other stacks: +40 mV for each 10¹⁴/cm² (Suarez-Segovia et al., IEEE Electron Device Letters), and +0.12 V for 0.56 nm of its oxide (Zheng et al., IEEE Transactions on Electron Devices, 2022).", "limits": "There is no silicon channel, gate metal or fixed charge, and the layer was put at the interface by hand. The potentials have no explicit long-range electrostatics. PET-MAD's energies favour large dipoles more than r²SCAN's do, so it probably exaggerates differences between layers. The slab's free faces can set its gap. The melt's height is fixed by an assumed volume for each oxide, which the added thickness mostly repeats.", "note": "This is one small glass. Its step scatters from glass to glass by 0.6 to 1.2 V, depending on the layer, so only the mean of many is a prediction. A state's shares are as the DFT code divides it among the atoms, and another division would give other shares.", "zero_of_the_shifts": "The blank only adds HfO₂ to HfO₂, which should shift nothing, yet its vacuum step lies 0.26 ± 0.05 V from that of the stack with no layer, for an unknown cause. So the zero of these shifts is unsure by about that much, and those from the blank were mostly more negative than the measured ones.", "threshold_shift_of_all_cells_V": {"mean": -0.405, "standard_error": 0.08, "cells": 128, "mean_from_the_stack_with_no_layer": -0.14}, "r2SCAN": {"vacuum_step_hafnia_less_silica_eV": -1.383, "slab_gap_eV": 4.531, "highest_filled_state_shares": {"O": 0.95, "Si": 0.0, "Hf": 0.05, "La": 0.0, "Al": 0.0}, "lowest_empty_state_shares": {"O": 0.39, "Si": 0.0, "Hf": 0.58, "La": 0.02, "Al": 0.0}, "threshold_shift_V": -0.079, "largest_force_left_eV_per_angstrom": 0.074, "dopants": {"Al": {"effective_coordination_number": 4.13, "oxygen_bond_angstrom": 1.789, "share_of_its_oxygens_on_Si": 0.31, "share_of_its_oxygens_on_Hf": 0.54}, "La": {"effective_coordination_number": 4.62, "oxygen_bond_angstrom": 2.394, "share_of_its_oxygens_on_Si": 0.5, "share_of_its_oxygens_on_Hf": 0.5}}, "Si_O_Si_bridges": 42, "oxygens_on_one_Si": 12, "O_O_bonds": 0}, "structure_from_the_learned_potentials": {"cell_angstrom": [10.5, 10.5, 29.0], "elements": "O Si O O O O O O O O O O O Si Si Si O O Si Si O O O O Si Si O Si Si O Si O Si O O O O Si O Si Si O O O Si O O O O O Si O O O O O O O Si O Si O Si O O Si Si Si Si O O O Hf O O Hf Hf O O O O O O O O O O O O Hf O O O Hf O Hf O O O O O O Hf O Hf O O Hf Hf Hf O O Hf O O O Hf Hf O O O O Hf O Hf Hf O Hf O Hf O Hf O O Hf Hf O O O Hf O O O Hf La La La O O O O O Al O La Al Al Al O O O O O O", "tags": "01100111000100001100110111110001100100111000001010010110000111100011001111121122222111212221111211212221112211212222112211212122112221122211121211111111111111111111", "positions_angstrom": [[9.02, 7.674, 6.167], [9.865, 8.747, 11.281], [2.695, 7.054, 11.017], [6.569, 7.898, 8.776], [5.704, 0.952, 7.818], [9.857, 8.255, 12.814], [6.305, 6.816, 13.105], [2.008, 1.387, 10.295], [7.184, 9.766, 6.229], [5.627, 4.313, 5.601], [6.888, 3.154, 7.485], [0.261, 2.507, 11.761], [9.786, 10.264, 6.126], [10.114, 6.482, 6.505], [3.222, 9.884, 6.447], [6.782, 3.162, 5.857], [2.109, 5.869, 17.613], [2.193, 6.842, 13.66], [4.653, 4.762, 6.866], [9.652, 3.538, 6.141], [5.764, 6.026, 10.542], [0.304, 7.776, 10.348], [3.261, 10.345, 7.999], [7.913, 2.313, 11.331], [5.687, 5.661, 12.141], [1.852, 7.824, 9.852], [2.148, 9.413, 9.86], [5.892, 4.82, 16.603], [9.175, 4.836, 8.763], [6.327, 1.685, 5.366], [5.993, 0.391, 6.294], [5.775, 2.398, 9.888], [2.341, 0.502, 14.066], [0.166, 2.249, 6.0], [3.303, 5.57, 6.442], [9.238, 4.469, 12.502], [5.41, 5.811, 7.832], [2.508, 6.942, 6.859], [3.184, 1.871, 13.997], [7.958, 3.402, 12.542], [7.598, 9.071, 9.438], [2.224, 7.022, 8.451], [3.272, 8.268, 6.366], [9.987, 6.098, 8.097], [8.67, 9.215, 6.657], [1.891, 0.118, 5.825], [8.35, 8.461, 10.73], [4.352, 3.371, 7.703], [5.826, 1.046, 12.255], [10.084, 5.055, 5.694], [0.534, 0.724, 6.529], [8.115, 2.674, 13.992], [1.067, 7.062, 6.147], [1.452, 0.385, 12.736], [6.555, 4.27, 12.506], [8.748, 9.251, 8.279], [8.274, 3.358, 5.285], [9.363, 3.619, 7.724], [5.638, 2.512, 8.291], [1.385, 4.92, 12.052], [6.599, 1.348, 10.897], [4.078, 5.397, 12.461], [0.061, 4.106, 11.554], [4.597, 10.316, 5.726], [0.81, 0.624, 8.158], [6.348, 6.304, 9.032], [0.826, 1.018, 11.416], [2.576, 6.069, 12.295], [2.168, 0.381, 9.048], [7.698, 5.417, 9.027], [6.998, 0.002, 9.997], [10.038, 4.448, 10.077], [0.341, 7.035, 17.434], [0.163, 8.941, 20.108], [7.194, 8.861, 20.057], [1.942, 0.724, 23.282], [1.945, 9.792, 19.519], [1.829, 8.336, 18.123], [3.691, 7.123, 23.714], [3.691, 9.93, 23.654], [7.19, 9.932, 23.662], [7.193, 1.873, 23.713], [3.692, 4.68, 23.66], [8.905, 1.248, 19.39], [7.118, 3.529, 20.109], [3.669, 6.005, 19.666], [8.932, 4.727, 21.706], [3.738, 2.291, 16.619], [8.94, 7.448, 21.898], [8.941, 0.726, 23.284], [5.44, 9.975, 21.701], [5.441, 8.361, 18.005], [7.284, 10.322, 17.979], [5.423, 9.844, 19.427], [1.724, 1.268, 19.35], [1.942, 5.975, 23.287], [3.532, 7.672, 15.977], [0.063, 5.917, 19.18], [8.93, 9.976, 21.7], [7.377, 1.868, 16.411], [7.189, 4.682, 23.668], [5.44, 4.726, 21.705], [5.443, 0.725, 23.286], [5.504, 1.375, 19.218], [5.43, 4.869, 19.561], [3.712, 8.708, 20.063], [3.691, 1.871, 23.712], [0.192, 3.311, 22.186], [0.037, 2.137, 18.393], [1.912, 4.826, 19.431], [1.939, 4.722, 21.704], [10.315, 2.509, 16.309], [3.693, 8.56, 22.183], [1.942, 2.196, 21.895], [5.442, 7.448, 21.901], [1.939, 9.971, 21.699], [3.592, 7.347, 18.033], [8.901, 4.798, 19.639], [0.189, 9.93, 23.652], [0.192, 7.123, 23.712], [3.648, 10.434, 18.386], [9.039, 7.994, 18.037], [0.192, 8.56, 22.182], [10.196, 6.008, 15.912], [7.192, 3.316, 22.189], [8.943, 9.718, 19.386], [7.193, 7.124, 23.715], [3.692, 3.312, 22.186], [0.184, 3.522, 20.067], [7.258, 2.083, 18.433], [0.193, 1.871, 23.711], [8.94, 5.977, 23.29], [5.444, 2.198, 21.9], [8.864, 3.489, 18.188], [7.152, 7.334, 17.644], [5.443, 5.976, 23.29], [8.942, 2.2, 21.898], [0.19, 4.681, 23.657], [5.966, 10.447, 15.168], [3.544, 1.934, 18.502], [3.757, 3.495, 19.922], [1.942, 7.445, 21.897], [1.79, 3.336, 18.029], [7.191, 8.565, 22.186], [5.48, 2.087, 14.394], [5.255, 8.432, 14.521], [8.897, 6.893, 14.313], [3.051, 9.535, 14.192], [0.646, 8.513, 15.71], [7.238, 5.998, 19.276], [1.395, 0.696, 15.371], [10.232, 10.365, 11.015], [7.401, 10.25, 16.171], [0.015, 0.012, 17.856], [2.043, 3.344, 15.684], [0.156, 10.193, 16.108], [2.19, 8.097, 14.886], [8.859, 1.997, 15.458], [7.396, 8.374, 15.834], [9.046, 0.173, 15.474], [5.965, 3.711, 17.854], [5.182, 4.299, 15.302], [7.253, 5.715, 16.356], [5.119, 5.911, 17.593]]}, "structure_after_r2SCAN": {"cell_angstrom": [10.5, 10.5, 29.0], "elements": "O Si O O O O O O O O O O O Si Si Si O O Si Si O O O O Si Si O Si Si O Si O Si O O O O Si O Si Si O O O Si O O O O O Si O O O O O O O Si O Si O Si O O Si Si Si Si O O O Hf O O Hf Hf O O O O O O O O O O O O Hf O O O Hf O Hf O O O O O O Hf O Hf O O Hf Hf Hf O O Hf O O O Hf Hf O O O O Hf O Hf Hf O Hf O Hf O Hf O O Hf Hf O O O Hf O O O Hf La La La O O O O O Al O La Al Al Al O O O O O O", "tags": "01100111000100001100110111110001100100111000001010010110000111100011001111121122222111212221111211212221112211212222112211212122112221122211121211111111111111111111", "positions_angstrom": [[9.02, 7.674, 6.167], [9.853, 8.734, 11.208], [2.668, 7.012, 10.982], [6.569, 7.898, 8.776], [5.704, 0.952, 7.818], [9.904, 8.239, 12.728], [6.341, 6.694, 13.018], [1.985, 1.372, 10.302], [7.184, 9.766, 6.229], [5.627, 4.313, 5.601], [6.888, 3.154, 7.485], [0.184, 2.446, 11.736], [9.786, 10.264, 6.126], [10.114, 6.482, 6.505], [3.222, 9.884, 6.447], [6.782, 3.162, 5.857], [2.075, 5.666, 17.328], [2.12, 6.635, 13.568], [4.653, 4.762, 6.866], [9.652, 3.538, 6.141], [5.72, 6.005, 10.498], [0.283, 7.775, 10.262], [3.261, 10.345, 7.999], [7.943, 2.286, 11.175], [5.675, 5.566, 12.066], [1.844, 7.824, 9.833], [2.162, 9.41, 9.866], [5.816, 4.7, 16.329], [9.175, 4.836, 8.763], [6.327, 1.685, 5.366], [5.993, 0.391, 6.294], [5.744, 2.398, 9.878], [2.31, 0.355, 13.931], [0.166, 2.249, 6.0], [3.303, 5.57, 6.442], [9.216, 4.439, 12.415], [5.41, 5.811, 7.832], [2.508, 6.942, 6.859], [3.14, 1.728, 13.803], [7.947, 3.346, 12.405], [7.592, 9.056, 9.418], [2.224, 7.022, 8.451], [3.272, 8.268, 6.366], [9.987, 6.098, 8.097], [8.67, 9.215, 6.657], [1.891, 0.118, 5.825], [8.322, 8.429, 10.712], [4.352, 3.371, 7.703], [5.858, 1.004, 12.161], [10.084, 5.055, 5.694], [0.534, 0.724, 6.529], [8.096, 2.585, 13.819], [1.067, 7.062, 6.147], [1.286, 0.292, 12.697], [6.534, 4.175, 12.364], [8.748, 9.251, 8.279], [8.274, 3.358, 5.285], [9.363, 3.619, 7.724], [5.638, 2.512, 8.291], [1.42, 4.779, 11.936], [6.616, 1.328, 10.813], [4.071, 5.307, 12.369], [0.05, 4.037, 11.498], [4.597, 10.316, 5.726], [0.81, 0.624, 8.158], [6.348, 6.304, 9.032], [0.756, 0.968, 11.361], [2.568, 5.951, 12.192], [2.168, 0.381, 9.048], [7.698, 5.417, 9.027], [6.99, -0.012, 9.928], [10.058, 4.416, 10.035], [0.302, 6.838, 17.175], [0.132, 8.742, 19.814], [7.156, 8.633, 19.737], [1.907, 0.514, 22.967], [1.908, 9.601, 19.221], [1.779, 8.139, 17.855], [3.656, 6.913, 23.399], [3.656, 9.72, 23.339], [7.155, 9.722, 23.347], [7.158, 1.664, 23.398], [3.657, 4.471, 23.344], [8.873, 1.079, 19.102], [7.085, 3.325, 19.8], [3.614, 5.801, 19.418], [8.896, 4.518, 21.391], [3.783, 2.162, 16.354], [8.905, 7.239, 21.583], [8.906, 0.517, 22.969], [5.405, 9.766, 21.386], [5.402, 8.18, 17.685], [7.255, 10.13, 17.716], [5.398, 9.662, 19.11], [1.684, 1.066, 19.038], [1.907, 5.765, 22.972], [3.465, 7.532, 15.764], [0.032, 5.712, 18.915], [8.895, 9.766, 21.385], [7.404, 1.647, 16.149], [7.154, 4.473, 23.353], [5.405, 4.517, 21.39], [5.408, 0.516, 22.971], [5.467, 1.185, 18.91], [5.39, 4.671, 19.258], [3.684, 8.503, 19.744], [3.656, 1.661, 23.397], [0.157, 3.102, 21.871], [0.016, 1.952, 18.077], [1.88, 4.63, 19.142], [1.904, 4.513, 21.389], [10.35, 2.366, 16.008], [3.658, 8.351, 21.868], [1.907, 1.987, 21.58], [5.407, 7.238, 21.586], [1.904, 9.762, 21.384], [3.55, 7.176, 17.796], [8.866, 4.6, 19.327], [0.154, 9.721, 23.337], [0.157, 6.913, 23.397], [3.616, 10.23, 18.08], [9.028, 7.808, 17.783], [0.157, 8.35, 21.867], [10.124, 5.808, 15.684], [7.156, 3.107, 21.874], [8.92, 9.545, 19.107], [7.158, 6.915, 23.4], [3.657, 3.102, 21.871], [0.151, 3.308, 19.756], [7.234, 1.905, 18.155], [0.158, 1.662, 23.396], [8.905, 5.767, 22.974], [5.409, 1.989, 21.585], [8.84, 3.307, 17.869], [7.143, 7.2, 17.408], [5.408, 5.766, 22.975], [8.907, 1.99, 21.583], [0.155, 4.471, 23.342], [5.94, 10.298, 14.968], [3.506, 1.731, 18.201], [3.734, 3.283, 19.62], [1.906, 7.236, 21.582], [1.787, 3.137, 17.741], [7.156, 8.356, 21.871], [5.455, 1.959, 14.248], [5.22, 8.288, 14.385], [8.846, 6.784, 14.1], [3.015, 9.372, 13.926], [0.585, 8.318, 15.488], [7.207, 5.795, 18.979], [1.479, 0.456, 15.311], [10.164, 10.349, 10.89], [7.415, 10.119, 15.908], [-0.059, -0.18, 17.6], [2.11, 3.34, 15.444], [0.129, 10.001, 15.868], [2.138, 7.97, 14.679], [8.886, 1.845, 15.201], [7.424, 8.257, 15.603], [9.061, 0.026, 15.188], [5.98, 3.549, 17.528], [5.043, 4.22, 15.045], [7.151, 5.621, 16.075], [5.017, 5.708, 17.359]]}, "run_times": ["melt and quench of 2 cells with the learned potential PET-MAD, 64 runs (164 atoms): 2,289 to 4,539 s each on 4 vCPUs (AMD EPYC, Intel Xeon).", "r²SCAN relaxation, 128 runs (164 atoms): 127 to 995 s each on 16 vCPUs (AMD EPYC, Intel Xeon).", "HSE06 single point, 4 runs (164 atoms): 463 to 758 s each on 16 vCPUs (AMD EPYC)."]}